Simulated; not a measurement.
{"formula": "HfO2", "space_group": "Pbca", "property": "point defect", "of": {"defect": "N on O's site", "site": ["O", "8c", 0.1275, 0.7102, 0.3742]}, "method": {"name": "HSE06 supercell at one k-point, with the atoms relaxed from where r²SCAN left them after a search in PBEsol, and corrected for its size, with r²SCAN's changes of energy in a larger supercell of 192 atoms", "program": "VASP 6.6.1, with our DFT code for the band gap and the permittivities, and pydefect 0.10.1 for the correction", "known_error": "Only two deep acceptors' levels were checked, which were 0.06 and 0.13 eV deeper than measured; those tests had no larger supercell and no relaxation in the hybrid."}, "notes": ["Only the nearest neighbours are listed, so longer bonds may be left out. An element's sites are numbered in the order in which the structure lists them.", "The remaining notes are on the crystal's structure and ground state.", "The measured crystal that matches it was made under high pressure, and may be only metastable at normal pressure.", "A real form can lie above another if it is made at high pressure or temperature. DFT can also misrank two forms, as r²SCAN puts rutile above anatase, and hcp Co above bcc.", "The gap in r²SCAN is typically 20 to 30% too narrow, by our tests."], "caution": "Some of these results are doubtful; see the notes after them.", "values": {"host_band_gap_eV": 5.97, "stable_charges": null, "transition_levels": [{"charges": "+3/+2", "above_valence_band_eV": 1.6, "below_conduction_band_eV": 4.37}, {"charges": "+2/0", "above_valence_band_eV": null, "below_conduction_band_eV": null}, {"charges": "0/-1", "above_valence_band_eV": 2.4, "below_conduction_band_eV": 3.56}], "capture_of_a_carrier": {"charge_before": 0, "captures": "electron", "zero_phonon_line_eV": 3.56, "relaxation_energy_eV": 1.32, "mean_phonon_energy_meV": 52, "huang_rhys_factor": 25.6, "classical_barrier_to_nonradiative_capture_eV": 0.95, "emission_peak_if_radiative_eV": 2.24, "emission_width_at_300_K_eV": 0.71}}, "structure": {"cell": {"a": 5.063, "b": 10.012, "c": 5.23}, "sites": [["Hf", "8c", 0.2453, 0.1155, 0.0351], ["O", "8c", 0.0023, 0.0229, 0.7385], ["O", "8c", 0.1275, 0.7102, 0.3742]], "relaxed_in": "r²SCAN", "starting_structure": "a measured one from the Crystallography Open Database"}, "ground_state": {"method": "r²SCAN", "program": "our DFT code", "energy_above_hull_meV_per_atom": 15, "magnetic_order": "none"}, "notes_on_the_results": {"notes": ["Charges from +3 to −1 were calculated, in a supercell of 96 atoms whose images lie 10.5 Å apart. There, at one mean-value k-point, away from Γ, VASP relaxed 65 defect structures with PBEsol, and then, with r²SCAN, the best at each charge that the defect held. A relaxation stops, often at its first step in the second functional, once it is predicted to gain under 4 meV more in the first or 8 meV in the second, and that gain is counted. One that runs out of steps may have up to 50 meV left. The size correction (after Kumagai and Oba) uses a static permittivity of 19 to 23 by axis. Each of two sites of O had its own search through the charges. The numbers here are for the site O2, on which the defect costs least in r²SCAN, to within 0.05 eV, at a charge of 0.", "VASP then relaxed the perfect cell and five of the defect's structures in HSE06, on the same lattice. The perfect cell's atoms moved by up to 0.01 Å, which gained 0.01 eV, and the defect's structures were given the same moves beforehand. The valence-band top is the perfect cell's highest level, moved by r²SCAN's step from its k-point to the true top, and the gap of 6.0 eV is HSE06's by our DFT code. These values leave out spin–orbit coupling, which hardly changes the ground state's gap.", "The study in r²SCAN has these doubts. The closed shell at a charge of +1 came out unstable beside a stable open one, from whose structure it wasn't started. So a lower form or spin of it may have been missed, and its energy and levels aren't settled. The hybrid started only from its structures, so a level beside a charge of +1 isn't settled here either.", "With r²SCAN, VASP also relaxed the states that are stable or nearly so in a larger supercell, of 192 atoms whose images lie 14.2 Å apart, and corrected them likewise. That changed their energies by +0.03 eV at +3, 0.00 eV at +2, 0.00 eV at +1, +0.01 eV at 0 and −0.02 eV at −1. HSE06 wasn't run in that cell, and its energies at those charges are given the same changes.", "As the Fermi level rises through the gap, the defect's charge seems to go from +3 to +2, then 0, then −1. (+3/+2) lies 1.60 eV above the valence-band top and 4.37 eV below the conduction-band bottom. (+2/0) isn't settled, and came out 1.84 eV above the valence-band top and 4.13 eV below the conduction-band bottom. It takes more than one electron at once, but there the charge +1 lies 0.00 eV higher, so near that a negative U isn't shown. (0/−1) lies 2.40 eV above the valence-band top and 3.56 eV below the conduction-band bottom.", "Counting from the valence-band top, the study from r²SCAN's energies, in the same gap, has (+3/+2) at 1.32 eV; (+2/0) at 1.66 eV; (0/−1) at 2.40 eV. Not all of that study's levels are settled.", "At a charge of −1, it has 3 Hf at 2.01 to 2.09 Å, where O had 3 Hf at 2.04 to 2.16 Å. At a charge of 0, with one unpaired electron and 73% of the atoms' spin on one N, it has 3 Hf at 2.11 to 2.20 Å and 1 O at 2.56 Å, where O had 3 Hf at 2.04 to 2.16 Å and 1 O at 2.51 Å. At a charge of +2, with one unpaired electron and 70% of the atoms' spin on one N, it has 1 O at 1.39 Å and 2 Hf at 2.10 to 2.22 Å, where O had 3 Hf at 2.04 to 2.16 Å (of which 1 Hf is now 3.25 Å away), and lies 1.0 Å off the site. At a charge of +3, it has 2 O at 1.45 Å and 2 Hf at 2.14 to 2.20 Å, where O had 3 Hf at 2.04 to 2.16 Å (of which 1 Hf is now 3.72 Å away), and lies 1.4 Å off the site.", "At a charge of +1 it can rearrange, but the best such structure that was found misses being stable by 0.00 eV where it comes nearest: it has 1 O at 1.54 Å and 3 Hf at 2.15 to 2.30 Å, where O had 3 Hf at 2.04 to 2.16 Å, and lies 0.4 Å off the site, and one O atom has moved 0.8 Å towards the defect's site.", "The defect's own relaxation in HSE06 gained 0.01 eV at +3, 0.01 eV at +2, 0.01 eV at +1, 0.01 eV at 0 and 0.00 eV at −1.", "At a charge of 0 the defect can capture an electron from the conduction-band bottom, which frees 3.56 eV. The atoms then move, by 3.1 amu^½ Å in mass-weighted distance, and give 1.32 eV to phonons, so the emission peaks at 2.24 eV. Of that relaxation, 0.33 eV is the correction for the cell's size, mostly for the ions' polarisation beyond it. The motion and its forces are only those within the cell. By the forces that set off that motion, the phonons' mean energy is 52 meV, and so the Huang–Rhys factor is 26. That makes the band 0.62 eV wide at half its height in the cold, and 0.71 eV at 300 K. The two states' parabolas cross 0.95 eV up, which is the classical barrier to capture without light. Any error in HSE06's gap passes into these energies. Stiff modes rule the phonons' mean energy, so the Huang–Rhys factor is a lower bound. In our one test, HSE06 put the emission of C in GaN 0.6 eV too low.", "The levels on the other site are only for information, and are from r²SCAN's energies in the first supercell, counted from HSE06's valence-band top. On O1 it costs 0.35 eV less in mid-gap, and has (+3/0) at 1.63 eV; (0/−1) at 1.74 eV.", "HSE06 often makes so wide a gap too narrow, by a few tenths of an eV or, in the widest, by over 2 eV, so levels may lie further from one edge or both than is given, and one just inside the true gap may be missed.", "The remaining notes are on the crystal's structure and ground state.", "The crystal lies 15 meV per atom above another structure of this formula, a measured one (COD 1528988) in space group P2_1/c."]}, "run_times": {"this_property": ["Our DFT code, r²SCAN single point (24 atoms, 48 k-points): 27 s on 4 vCPUs (AMD EPYC 7R43).", "Our DFT code, HSE06 single point with band energies (24 atoms, 18 k-points, bands at 8 k-points): 4.3 min on 16 vCPUs (Intel Xeon).", "Our DFT code, r²SCAN single point with band energies (24 atoms, 64 k-points, bands at 4 k-points): 20 s on 4 vCPUs (AMD EPYC).", "Our DFT code, r²SCAN DFPT Γ-point phonons, permittivity and Born charges with their ground state (24 atoms, 48 k-points, further k-points of its own for the field's response): 2.5 min on 4 vCPUs (AMD EPYC 9R05).", "pydefect, finite-size charge corrections, 77 runs: 2 to 4 s each on 4 vCPUs, summing to 3.4 min.", "Its runs, timed or not, include those on the perfect crystal, and the semilocal search for the defect's structures."]}}